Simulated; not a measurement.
{"fragment": "Ni(iPr-dad)2", "formula": "NiC16H32N4", "abbreviations": {"iPr-dad": "1,4-diisopropyl-1,4-diazabutadiene, C8H16N2"}, "face": "Ni(111)", "about": "Part of a network of reactions for the thermal atomic layer deposition of Ni on itself. The slab was cut from the crystal at rev-vdW-DF2's lattice (a = 3.497 Å), and is 6.1 Å thick, with its lowest 50% of atoms held. It's a magnet in rev-vdW-DF2, with up to 0.7 μB on an atom, and the learned potentials that proposed its structures take no spin. In rev-vdW-DF2's tests of this slab with Cl, CO and an adatom, a finer k-mesh than the energies' moved an energy of adsorption by up to 0.01 eV (0.8%), a wider cell (where the site was the same) by 0.007 eV (0.4%), and more held layers by 0.01 eV (0.6%), where the percentages are of those energies' mean size. r²SCAN+rVV10 makes the clean slab a stronger magnet than rev-vdW-DF2 does (0.81 μB an atom against 0.65), and can stand apart on it: counted from CH₄ and H₂, it puts a C atom 0.48 eV higher, against at most 0.13 on the pure metals without spin.", "method": "Plane-wave PAW DFT. rev-vdW-DF2 made the structures and vibrations, from starts that learned potentials proposed, and r²SCAN+rVV10, optB88-vdW and RPBE are single points on those structures. optB88-vdW is close kin to rev-vdW-DF2, so their agreement shows little, and RPBE has no dispersion, so it binds large fragments too weakly. A star marks what is adsorbed. Each fragment is alone in its cell on a clean face, where a film that grows is crowded and rough. Energies are electronic, with no zero-point energy unless they say so. The slab is Ni100, with its lowest 50 atoms held, in a cell of 1.32 nm² by 27.5 Å, with a dipole correction. Its k-mesh is 2×2 shifted for structures and 2×2 shifted for energies, which are extrapolated from a Gaussian smearing of 0.2 eV. Each energy had a search for lower electronic states. rev-vdW-DF2's also tested for a magnet, and the other methods have spin only where it found one. Free molecules and solids were relaxed in rev-vdW-DF2 too, in cells and meshes of their own, and each method has one cutoff for them and the slab. Atoms count as bonded within 1.22 times the sum of their covalent radii plus 0.1 Å, and hollows of different stacking aren't told apart. Wavenumbers are with the slab held still, so by the reduced mass the stretch of a bond to one of its atoms is too low, by up to about half where that atom is much the lighter.", "search": "The learned potential PET-MAD relaxed 112 starts, which were made by bringing the free molecule down onto the face, so a form that lies behind a barrier isn't among them. It then tried 96 changes to the lowest. Another learned potential relaxed 144 more starts. DFT relaxed 5 of the proposed structures. Its state came from none of those searches' starts, but from a second search or a saddle's descent. Its metal stayed off the slab. ", "known_errors": ["Against 9 binding energies of H, O and small molecules on Ru, Rh and Ir, derived from measurements, the mean absolute error was 0.33 eV (29% of the mean size) in rev-vdW-DF2, 0.49 (43%) in r²SCAN+rVV10, 0.33 (29%) in optB88-vdW and 0.29 (25%) in RPBE. In rev-vdW-DF2, all of them were too strong. RPBE's error is mostly that of NH₃ and two alkanes, which it binds too weakly or not at all. In rev-vdW-DF2, 7 differences between them of over 0.2 eV (0.61 on average) were 25% off, and 100% had the right sign. So rev-vdW-DF2 missed our pass mark (0.2 eV and 25%, with differences under 50% off and 85% right in sign). Trends between faces are barely tested. No measured case had a halogen, a precursor or a large ligand, or was on Mo or a compound.", "In all 26 whole reactions that were checked against tabulated enthalpies (of metal halides, carbonyls and RuO₄), all four methods put the way from the gaseous precursor to the film too far uphill, by a mean 1.6 to 1.9 eV a molecule (47% to 57% of the mean size). Their spread doesn't show this error, and how it's shared among the steps is unknown.", "A random 75 early fragments were searched again, about three times as hard and from another seed. In rev-vdW-DF2 that found a state over 0.1 eV lower (3% of a mean formation energy) in 6 of them, by at most 0.8 eV. The larger ones among them had had about 50 to 65 starts on PET-MAD, where later ones have 112."], "adsorption_energy_eV": {"reaction": "Ni(iPr-dad)2(g) → Ni(iPr-dad)2*", "rev-vdW-DF2": -2.99, "r²SCAN+rVV10": -3.67, "optB88-vdW": -3.04, "RPBE": 1.14, "range": "4.81 eV, 177% of their mean size (0.68 eV without RPBE)", "signs": "differ, but only by RPBE's"}, "formation_energy_eV": {"reaction": "Ni(solid) + 16 CH4(g) + 4 NH3(g) → Ni(iPr-dad)2* + 22 H2(g)", "rev-vdW-DF2": 12.76, "r²SCAN+rVV10": 14.21, "optB88-vdW": 12.37, "RPBE": 20.64, "range": "8.27 eV, 55% of their mean size (1.84 eV without RPBE)", "signs": "agree"}, "desorption": {"about": "Whole, by detailed balance with an ideal gas, assuming that every collision sticks with no barrier, on 15 sites a nm². It may react sooner. The adsorbate's atoms vibrate harmonically on a rigid slab, with imaginary modes and those under 50 cm⁻¹ raised to that, which understates the entropy of what is loosely bound.", "°C": [200, 300, 400], "rev-vdW-DF2_zero_point_change_on_adsorbing_eV": -0.05, "free_energy_of_adsorption_at_10_Pa_eV": {"rev-vdW-DF2": [-1.27, -0.9, -0.54], "r²SCAN+rVV10": [-1.96, -1.59, -1.22], "optB88-vdW": [-1.32, -0.95, -0.59]}, "log10_rate_constant_per_s": {"rev-vdW-DF2": [-9.9, -4.3, -0.5], "r²SCAN+rVV10": [-17.2, -10.4, -5.6], "optB88-vdW": [-10.5, -4.8, -0.8], "range": [7.3, 6.1, 5.1]}, "unbound_at_this_structure_or_too_weakly_bound_for_a_rate_in": ["RPBE"]}, "in_rev-vdW-DF2": {"bonded": "Ni to 1 Ni; N to 1 Ni (×2); C to 3 Ni (×2); C to 1 Ni (×2)", "bonds_to_the_slab_Å": {"Ni1–Ni(s)": [2.58], "N12–Ni(s)": [1.93], "C13–Ni(s)": [2.1, 2.22, 2.35], "C15–Ni(s)": [2.17], "N38–Ni(s)": [1.95], "C39–Ni(s)": [2.08, 2.25, 2.36], "C41–Ni(s)": [2.18]}, "own_bonds_Å": {"C2–C6": 1.52, "C6–C8": 1.53, "Ni1–N12": 2.0, "C6–N12": 1.5, "N12–C13": 1.43, "C13–C15": 1.44, "Ni1–N17": 1.95, "C15–N17": 1.34, "N17–C18": 1.48, "C18–C20": 1.54, "C18–C24": 1.53, "C28–C32": 1.52, "C32–C34": 1.53, "Ni1–N38": 1.99, "C32–N38": 1.51, "N38–C39": 1.44, "C39–C41": 1.44, "Ni1–N43": 1.94, "C41–N43": 1.33, "N43–C44": 1.47, "C44–C46": 1.53, "C44–C50": 1.54}, "bader_charge_e": -0.5, "bader_charges_e": {"Ni1": 0.82, "C2": -0.0, "C6": 0.31, "C8": 0.01, "N12": -0.94, "C13": 0.12, "C15": 0.43, "N17": -1.04, "C18": 0.35, "C20": 0.02, "C24": 0.0, "C28": -0.01, "C32": 0.31, "C34": 0.02, "N38": -0.93, "C39": 0.11, "C41": 0.44, "N43": -1.06, "C44": 0.35, "C46": 0.0, "C50": 0.02}, "work_function_eV": {"clean": 5.34, "with_it": 3.48}, "d_band_centre_of_the_bonded_atoms_when_clean_eV": -1.46, "moment_of_the_cell_μB": {"clean": 64.57, "with_it": 62.03}, "largest_move_of_a_slab_atom_Å": 0.22, "wavenumbers_cm-1": "53 59 60 75 84 93 100 111 123 129 134 140 146 151 153 168 173 198 212 227 229 238 242 258 264 268 275 277 283 296 297 314 320 327 334 336 388 396 398 411 419 441 453 465 466 532 545 579 592 625 633 691 702 769 777 800 808 832 836 860 869 887 892 895 902 906 909 917 921 925 931 946 957 997 1003 1042 1044 1086 1091 1094 1102 1103 1106 1107 1114 1134 1141 1146 1149 1215 1230 1250 1261 1273 1274 1294 1305 1314 1323 1325 1335 1338 1340 1343 1348 1355 1357 1359 1361 1381 1403 1416 1417 1420 1421 1424 1428 1429 1431 1436 1437 1439 1447 1448 1449 1453 1459 2747 2754 2787 2794 2881 2899 2933 2935 2940 2943 2951 2953 2955 2962 2963 2970 2984 2990 2997 2999 3000 3002 3005 3008 3010 3011 3014 3018 3035 3045 3082 3111", "poses_and_their_eV_above_it_on_the_structures_mesh": [["Ni to 1 Ni; N to 1 Ni (×2); C to 3 Ni (×2); C to 1 Ni (×2)", 0.0], ["N to 1 Ni (×2); C to 1 Ni (×2); H to 1 Ni", 0.88], ["H to 1 Ni; N to 1 Ni (×2); C to 1 Ni (×2)", 1.04], ["C to 1 Ni; C to 3 Ni; N to 1 Ni", 1.11], ["C to 1 Ni; C to 3 Ni; H to 1 Ni; N to 1 Ni", 1.23]], "structure_Å": "Ni1 0.00 0.00 2.49; C2 1.42 -4.12 2.97; H3 0.49 -4.61 3.29; H4 2.23 -4.46 3.64; H5 1.68 -4.50 1.96; C6 1.35 -2.60 3.05; H7 2.36 -2.24 2.81; C8 0.96 -2.22 4.48; H9 0.87 -1.13 4.61; H10 -0.01 -2.66 4.74; H11 1.71 -2.60 5.20; N12 0.45 -1.90 2.07; C13 -0.77 -2.60 1.78; H14 -0.78 -3.70 1.98; C15 -1.94 -1.93 2.30; H16 -2.85 -2.51 2.48; N17 -1.74 -0.76 2.92; C18 -2.79 -0.40 3.90; H19 -2.47 0.53 4.37; C20 -2.87 -1.44 5.03; H21 -3.21 -2.41 4.67; H22 -3.58 -1.10 5.80; H23 -1.89 -1.57 5.51; C24 -4.16 -0.16 3.27; H25 -4.87 0.18 4.04; H26 -4.11 0.61 2.48; H27 -4.57 -1.07 2.81; C28 4.30 0.60 2.88; H29 4.53 1.64 2.62; H30 4.93 0.32 3.74; H31 4.62 -0.06 2.04; C32 2.83 0.36 3.23; H33 2.74 -0.70 3.48; C34 2.48 1.17 4.49; H35 1.43 1.02 4.78; H36 3.12 0.84 5.32; H37 2.65 2.25 4.34; N38 1.85 0.62 2.12; C39 1.81 2.02 1.78; H40 2.75 2.60 2.00; C41 0.62 2.67 2.27; H42 0.61 3.75 2.44; N43 -0.32 1.88 2.82; C44 -1.39 2.52 3.61; H45 -2.33 2.03 3.30; C46 -1.59 4.02 3.36; H47 -0.76 4.63 3.75; H48 -1.73 4.25 2.29; H49 -2.50 4.33 3.89; C50 -1.12 2.29 5.10; H51 -0.25 2.90 5.42; H52 -0.88 1.24 5.32; H53 -1.99 2.58 5.71; Ni(s) -0.58 0.35 -0.01; Ni(s) 0.75 -1.82 0.17; Ni(s) -0.57 -3.96 0.03; Ni(s) -1.81 -1.82 0.13; Ni(s) 1.98 0.28 0.21; Ni(s) 0.69 2.49 0.10; Ni(s) 3.15 2.50 0.04"}, "run_times": ["a search for a fragment's poses with the learned potential PET-MAD (153 atoms): 2,166 s on 16 vCPUs (AMD EPYC).", "relaxations with a learned potential, and not DFT (153 atoms): 51 s on one shared H100.", "rev-vdW-DF2 relaxation of a slab, 7 runs (100 to 153 atoms): 535 to 4,613 s each on 16 vCPUs (AMD EPYC, Intel Xeon).", "rev-vdW-DF2 single point on a slab, with a search for lower electronic states, 3 runs (100 to 153 atoms): 456 to 764 s each on 16 vCPUs (Intel Xeon).", "r²SCAN+rVV10 single point on a slab, with a search for lower electronic states, 2 runs (100 to 153 atoms): 1,087 to 2,681 s each on 16 vCPUs (Intel Xeon).", "optB88-vdW single point on a slab, with a search for lower electronic states, 2 runs (100 to 153 atoms): 500 to 870 s each on 16 vCPUs (Intel Xeon).", "RPBE single point on a slab, with a search for lower electronic states, 2 runs (100 to 153 atoms): 304 to 308 s each on 16 vCPUs (AMD EPYC, Intel Xeon).", "rev-vdW-DF2 force constants of an adsorbate by finite differences in the DFT code, 9 runs (153 atoms): 1,697 to 4,897 s each on 16 vCPUs (AMD EPYC, Intel Xeon)."]}